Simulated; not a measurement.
{"formula": "VO(S2O7)(SO4)", "space_group": "P-1", "property": "a calculation that gave no result", "of": {"calculation": "the phonons' Boltzmann equation", "settings": {"functional": "r2SCAN", "temperature": 300, "grain": 100}}, "method": {"name": "the phonons' Boltzmann equation, for the crystal as relaxed in r²SCAN+rVV10", "program": "dft"}, "notes": ["The remaining notes are on the crystal's structure and ground state.", "By the formula's charges, its anions' p bands have holes, which r²SCAN+rVV10 tends to spread too far. A real crystal would probably trap those, on single anions or between two, and so have a wider gap.", "r²SCAN+rVV10 can choose the wrong magnetic order, or give one to a crystal that really has none."], "caution": "The crystal's structure or ground state is in some doubt; see the notes after the results.", "structure": {"cell": {"a": 5.075, "b": 8.559, "c": 9.418, "alpha": 83.07, "beta": 82.68, "gamma": 87.74}, "sites": [["V", "2i", 0.2384, 0.2739, 0.194], ["S", "2i", 0.1492, 0.2106, 0.7387], ["S", "2i", 0.2258, 0.6936, 0.0361], ["S", "2i", 0.305, 0.7132, 0.6111], ["O", "2i", 0.1091, 0.2058, 0.5924], ["O", "2i", -0.017, 0.244, 0.051], ["O", "2i", 0.0465, 0.6439, 0.6956], ["O", "2i", 0.1687, 0.7737, 0.1797], ["O", "2i", 0.2308, 0.5258, 0.0691], ["O", "2i", 0.2345, 0.1002, 0.2612], ["O", "2i", 0.2779, 0.3447, 0.7747], ["O", "2i", 0.2962, 0.8817, 0.5995], ["O", "2i", 0.2525, 0.0645, 0.8092], ["O", "2i", 0.362, 0.6386, 0.483], ["O", "2i", 0.4839, 0.7595, 0.9755], ["O", "2i", 0.4948, 0.3526, 0.2824]], "relaxed_in": "r²SCAN+rVV10", "starting_structure": "a calculated one from the Alexandria database"}, "ground_state": {"method": "r²SCAN+rVV10", "program": "dft", "energy_above_hull_meV_per_atom": 50, "magnetic_order": "ferromagnetic", "kind_of_order_is_decided_in_this_method": false}, "notes_on_the_results": {"notes": ["The conductivity isn't settled, since in 1 of the first 2 pairs of displaced supercells the electrons settled with other magnetic moments than the crystal's at rest.", "The remaining notes are on the crystal's structure and ground state.", "The crystal's relaxation moved far from the starting structure.", "The magnetic order is undecided, since the lowest states are too close to rank with confidence.", "The gap depends on the order: in r²SCAN+rVV10 and on the same k-points, another state, with opposed spins and no net moment, has a gap that is 0.06 eV wider."]}, "run_times": {"this_calculation": ["Drawing of randomly displaced supercells: 8 s on 4 vCPUs (AMD EPYC).", "r²SCAN+rVV10 single point, 4 runs (spin-polarised): from 68 s (96 atoms, 18 k-points) to 2.2 min (160 atoms, 9 k-points) on 16 vCPUs (AMD EPYC), summing to 6.8 min.", "Together these used 1.8 vCPU-hours."]}}